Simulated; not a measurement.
{"formula": "AgNi2S4", "space_group": "Fd-3m", "property": "electric field gradients and quadrupole couplings", "method": {"name": "r²SCAN", "program": "our DFT code", "known_error": "In our tests on 74 crystals, none a known magnet or with a U, 83 quadrupole couplings lay typically 10% from the measured ones, but small ones can be far off, and in four salts with nearly degenerate d orbitals Fe's Mössbauer splittings were mostly 1.6 to 3 times too large."}, "notes": ["The gradients are for atoms at rest. Vzz is the tensor's principal value of largest size. A coupling is the size of eQVzz/h, for the isotope's tabulated quadrupole moment Q (Stone, IAEA, INDC(NDS)-0833, 2021).", "The gradient at Ni is less sure than the known error says. In our repeats of gradients over 0.3 × 10²¹ V/m² that passed our other checks, our DFT code's and VASP's sizes differed by over a quarter at 17 of 48 sites of Ni and 12 of 44 of Ir, against 4% of all others.", "The gradients are those of the magnetic state, whose order, uneven filling of the orbitals or slight distortion can give a site a gradient or an asymmetry that the structure's symmetry forbids. Where it makes a site's atoms differ, the largest is given. An NQR line leaves out the hyperfine field of that order, which would split it.", "The remaining notes are on the crystal's structure and ground state.", "Without a U, r²SCAN can turn an insulating sulfide or selenide with moments into a metal, as r²SCAN did GaV₄S₈ in our tests, though most such metals had no gap in HSE06 either.", "r²SCAN can give a metal moments that are too large, or that the real one lacks, and can choose the wrong order."], "caution": "Some of these results are doubtful; see the notes after them.", "values": {"sites": {"Ag": {"Vzz_1e21_V_per_m2": 0.0}, "Ni": {"Vzz_1e21_V_per_m2": -0.37, "asymmetry": 0.0, "isotope": "61Ni", "quadrupole_coupling_size_MHz": 1.46, "highest_NQR_line_MHz": 0.73}, "S": {"Vzz_1e21_V_per_m2": -0.37, "asymmetry": 0.0, "Vzz_axis": "along ⟨111⟩ (towards a neighbouring Ag)", "isotope": "33S", "quadrupole_coupling_size_MHz": 0.613, "highest_NQR_line_MHz": 0.306}}}, "structure": {"origin_choice": 2, "cell": {"a": 9.837}, "sites": [["Ag", "8a", 0.125, 0.125, 0.125], ["Ni", "16d", 0.5, 0.5, 0.5], ["S", "32e", 0.2673, 0.2673, 0.2673]], "relaxed_in": "r²SCAN", "starting_structure": "a calculated one from the Alexandria database"}, "ground_state": {"method": "r²SCAN", "program": "our DFT code", "energy_above_hull_meV_per_atom": 58, "magnetic_order": "ferromagnetic"}, "notes_on_the_results": {"notes": ["At S, a coarser mesh of k-points changes the gradient by 7%.", "Among the atoms of S, Vzz lies along 4 different directions.", "By Löwdin's projections, S's p orbital along the axis of Vzz holds 1.55 electrons, and the two across it 1.53 each on average. These counts move charge from anions to cations, so they compare only between sites with like neighbours, and to about 0.03 electron. In our tests an imbalance of under 0.2 electron followed the gradient poorly.", "At Ni, a coarser mesh of k-points may change the gradient by up to a quarter, or by 0.04 × 10²¹ V/m² where it is small.", "The remaining notes are on the crystal's structure and ground state.", "The Ni ions lie on a symmetry axis and, by a rough count from the net moment, may have their d level partly filled, and no run started from a Jahn–Teller distortion that alternates from ion to ion. So r²SCAN could have missed a gap that needs such a distortion, or an order of the orbitals or charges."]}, "run_times": {"this_property": ["Our DFT code, r²SCAN single point with electric field gradients (14 atoms, 9×9×9 k-mesh, spin-polarised): 19 s on 16 vCPUs (AMD EPYC).", "Our DFT code, r²SCAN single point with electric field gradients (14 atoms, 7×7×7 k-mesh, spin-polarised): 41 s on 4 vCPUs (AMD EPYC).", "Our DFT code, r²SCAN single point (14 atoms, 7×7×7 k-mesh, spin-polarised): 43 s on 4 vCPUs (AMD EPYC).", "Together these used 11 vCPU-minutes."]}}